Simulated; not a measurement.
{"formula": "La3AuN", "space_group": "Cmcm", "property": "Bader charges", "method": {"name": "r²SCAN+rVV10, with Bader's analysis of the density", "program": "our DFT code", "known_error": "In our tests on over 100 crystals, our DFT code's and VASP's mean charges of an element differed by 0.01 e in the median, and by about 0.3 e at most, in perchlorates, where our DFT code's match a calculation with all the electrons."}, "notes": ["Sites are numbered by element in the order of the structure's list, and are given only where an element's atoms differ by 0.05 e or more.", "A Bader charge is not an oxidation state: in a salt it's usually smaller, and in an alloy it also counts how the atoms share the space.", "Our own script averages the atoms' charges, and gives any maximum of the density on a bond between two like atoms of a non-metal or metalloid to those atoms.", "Electrons between the atoms, as in an electride, count as an atom's unless the density has a maximum there.", "The values leave out spin–orbit coupling."], "caution": "The crystal's structure or ground state is in some doubt; see the notes after the results.", "structure": {"cell": {"a": 5.216, "b": 13.095, "c": 7.475}, "sites": [["La", "4c", 0, 0.0397, 0.25], ["La", "8f", 0, 0.3672, 0.0229], ["Au", "4c", 0, 0.8085, 0.25], ["N", "4c", 0, 0.5184, 0.25]], "relaxed_in": "r²SCAN+rVV10", "starting_structure": "a calculated one from the Alexandria database"}, "values": {"mean_charges_e": {"La": 1.24, "Au": -1.91, "N": -1.8}, "charges_of_unlike_sites_e": {"La1": 0.96, "La2": 1.37}, "mean_basin_volumes_Å3": {"La": 25.1, "Au": 37.0, "N": 15.2}}, "ground_state": {"method": "r²SCAN+rVV10", "program": "our DFT code", "energy_above_hull_meV_per_atom": 58, "magnetic_order": "none"}, "notes_on_the_results": {"notes": ["The remaining notes are on the crystal's structure and ground state.", "The crystal lies 58 meV per atom above another structure of this formula, one from OQMD in space group Pnma."]}, "run_times": {"this_property": ["Our DFT code, r²SCAN+rVV10 single point with Bader charges (10 atoms, 384 k-points): 21 s on 16 vCPUs (Intel Xeon)."]}}